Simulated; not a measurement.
{"formula": "C4H12Cl3CuN2", "space_group": "C2/c", "property": "band gap", "method": {"name": "HSE06, without phonons or spin–orbit coupling, but for the values that name the coupling", "program": "dft", "known_error": "In our tests on crystals of molecules or rare-gas atoms, HSE06's gap was 2 to 4.6 eV narrower than our G₀W₀'s and 3.8 narrower than one measured band gap, though 0.3 above one edge of absorption."}, "notes": ["The remaining notes are on the crystal's structure and ground state.", "r²SCAN binds monovalent Cu in halides too weakly against divalent Cu and the metal, by 0.3 to 0.5 eV for each Cu atom in our tests against measurement. So it makes the real CuCl, CuBr and CuI unstable, and halides with less Cu too stable."], "values": {"band_gap_eV": 4.71, "gap_type": "direct", "valence_top_at": "Γ", "conduction_bottom_at": "Γ", "least_direct_gap_eV": 4.71, "band_gap_with_spin_orbit_eV": 4.67}, "structure": {"cell": {"a": 10.824, "b": 6.694, "c": 12.05, "beta": 95.72}, "sites": [["N", "8f", 0.1934, 0.193, 0.3922], ["H", "8f", 0.0735, 0.1991, 0.518], ["H", "8f", 0.1174, 0.0442, 0.9767], ["H", "8f", 0.1211, 0.1963, 0.3298], ["H", "8f", 0.1686, 0.4936, 0.4325], ["H", "8f", 0.2196, 0.0506, 0.6643], ["H", "8f", 0.2609, 0.098, 0.3656], ["Cu", "4e", 0, 0.5642, 0.25], ["C", "8f", 0.1503, 0.1068, 0.4957], ["C", "8f", 0.2449, 0.3979, 0.412], ["Cl", "4e", 0, 0.8878, 0.25], ["Cl", "8f", 0.1056, 0.3666, 0.1405]], "relaxed_in": "r²SCAN+rVV10", "starting_structure": "a measured one from the Crystallography Open Database"}, "ground_state": {"method": "r²SCAN+rVV10", "program": "dft", "energy_above_hull_meV_per_atom": 105, "band_gap_eV": 3.23, "magnetic_order": "none"}, "notes_on_the_results": {"notes": ["The gap with spin–orbit coupling is HSE06's, less the 0.04 eV that the coupling takes from the gap in r²SCAN on this structure."]}, "run_times": {"this_property": ["HSE06 single point with band energies (44 atoms, 16 k-points, bands at 3 k-points): 19 s on 16 vCPUs (AMD EPYC).", "r²SCAN single point (44 atoms, 24 k-points): 15 s on 4 vCPUs (Intel Xeon).", "r²SCAN single point (44 atoms, 96 k-points): 10 s on 16 vCPUs (AMD EPYC).", "r²SCAN single point with band energies, 2 runs (44 atoms, 24 k-points): 7 s (bands at 10 k-points) and 8 s (bands at 42 k-points) on 16 vCPUs (AMD EPYC).", "r²SCAN+SOC single point with band energies (44 atoms, 24 k-points, with a search for the band edges over many further k-points): 17 s on 16 vCPUs (AMD EPYC).", "Together these used 17 vCPU-minutes.", "Of these, the runs added for a study of the band edges with spin–orbit coupling (methods run: r²SCAN, r²SCAN+SOC) used 12 vCPU-minutes.", "A calculation may also rest on runs that weren't added for it."]}}